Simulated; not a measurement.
{"formula": "CsCaYI6", "space_group": "P-31c", "property": "Bader charges", "method": {"name": "r²SCAN+rVV10, with Bader's analysis of the density", "program": "our DFT code", "known_error": "In our tests on over 100 crystals, our DFT code's and VASP's mean charges of an element differed by 0.01 e in the median, and by about 0.3 e at most, in perchlorates, where our DFT code's match a calculation with all the electrons."}, "notes": ["A Bader charge is not an oxidation state: in a salt it's usually smaller, and in an alloy it also counts how the atoms share the space.", "Our own script averages the atoms' charges, and gives any maximum of the density on a bond between two like atoms of a non-metal or metalloid to those atoms.", "The values leave out spin–orbit coupling.", "The remaining notes are on the crystal's structure and ground state.", "The gap of a halide in r²SCAN+rVV10 is typically 25 to 35% too narrow, by our tests.", "With spin–orbit coupling a gap in r²SCAN+rVV10 is usually too narrow, so it needn't be nearer the real one than the gap without."], "caution": "The crystal's structure or ground state is in some doubt; see the notes after the results.", "values": {"mean_charges_e": {"Cs": 0.84, "Ca": 1.53, "Y": 2.0, "I": -0.73}, "mean_basin_volumes_Å3": {"Cs": 41.6, "Ca": 14.6, "Y": 16.0, "I": 56.8}}, "structure": {"cell": {"a": 7.975, "c": 16.08}, "sites": [["Cs", "2b", 0, 0, 0], ["Ca", "2c", "1/3", "2/3", 0.25], ["Y", "2d", "2/3", "1/3", 0.25], ["I", "12i", 0.0082, 0.3835, 0.6381]], "relaxed_in": "r²SCAN+rVV10", "starting_structure": "a calculated one from the Alexandria database"}, "ground_state": {"method": "r²SCAN+rVV10", "program": "our DFT code", "energy_above_hull_meV_per_atom": 39, "magnetic_order": "none"}, "notes_on_the_results": {"notes": ["The basins leave out 7% of the cell, where the density is under 0.001 electrons per bohr³.", "The remaining notes are on the crystal's structure and ground state.", "The ground state's band edges weren't searched for again with spin–orbit coupling, so its gap with that may be too wide."]}, "run_times": {"this_property": ["Our DFT code, r²SCAN+rVV10 single point with Bader charges (18 atoms, 75 k-points): 26 s on 16 vCPUs (Intel Xeon)."]}}